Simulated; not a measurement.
{"material": "amorphous Ta₀.₈Nb₀.₂O₁.₅₂N₀.₆₅ on monolayer MoS₂", "family": "amorphous insulators on monolayer channels", "design": {"channel": "MoS2", "host": "Ta", "guest": "Nb", "share": 0.2, "nitrogen": 0.3}, "what": "one periodic stack of amorphous Ta₀.₈Nb₀.₂O₁.₅₂N₀.₆₅ and monolayer MoS₂, with two interfaces", "formula": "Mo12Nb7Ta28H8N23O57S24", "method": "A stack is periodic, with one perfect trigonal prismatic sheet of 12 formula units between the two faces of a film of the insulator. The film was melted and quenched alone by the learned potential PET-MAD, with every mass set to 25 u, and four hydrogens on each face, which extra anions balance (two H₂O in an oxide). Restraints kept it within 21 Å, the anions apart, and each hydrogen on an anion near its face. That potential, with D3's dispersion, laid the sheet on the film and set the stack's height. Then r²SCAN+rVV10 relaxed its atoms for up to about eight steps at Γ, and r²SCAN at one other k-point lined up the sheet and the film's middle by the potentials at their atoms. The insulator's edges are medians over 6 cells of the glass alone, which PET-MAD quenched and r²SCAN relaxed. They are from PBE0 with 1/ε∞ of exact exchange, in one snapshot of PET-MAD's zero-point and 300 K vibrations. The sheet is cut from the 2H crystal, as r²SCAN+rVV10 relaxes that. Its edges are the free sheet's in HSE06, each moved as spin–orbit coupling moves r²SCAN's. The code is our DFT code, but for the crystal, the spin–orbit shifts and the glass's ε∞, which are VASP's.", "check_against_measurements": {"summary": "This method failed its check, against 20 barriers for holes by photoemission on MoS₂ and WS₂ of one or more layers. A change of insulator was 1.31 eV off (root mean square), where 0.5 was allowed and predicting no change gives 1.28. The values were 1.0 eV off, and the worst, one each of TiO₂ and ZnO, 2.5 eV. Three changes of channel on silica were 0.95 eV off, against 0.57. Six conduction edges by internal photoemission were from 0.4 eV too low to 1.4 eV too high. These figures are from before hydrogen was tethered to the anions in the melt. The channel's gap, which the barrier for electrons subtracts, is unchecked, as are the density, the permittivity and the bonds.", "properties": {}}, "caveats": ["The barriers rest on the dipoles of the film's faces, which the potential and the assumed amount of hydrogen set, and the standard errors leave that out. The potential feels no long-range field, and nothing keeps a film unpolarised. So a stack's barriers are for the film's middle, between faces whose own can differ by 2 eV. An insulator that is grown on a sheet may meet it quite differently, and its screening of the sheet's gap isn't included.", "A stack has a gap if r²SCAN gives it over 0.3 eV at its one k-point. The others are averaged in, and the mean is unsound if they are the majority.", "By our own rule, a cell is partly crystallised if its cations' strongest Bragg peak is over half a perfect crystal's. Glassy ones have 0.15 to 0.4 of it, and some lie between.", "The hybrid's gaps of these glasses can miss those of real films by about 2 eV either way. Silica's is 9.9 eV against a measured 8.9 (Afanas'ev and Stesmans, 2000).", "The quick quench leaves defects in some films, such as molecules of water, or silicon with under four anions."], "this_stack": {"electron_barrier_ev": 0.821, "hole_barrier_ev": 0.732, "r2scan_gap_at_one_k_point_ev": 2.119}, "mean_of_all_stacks": {"electron_barrier_ev": 0.465, "hole_barrier_ev": 1.091, "percent_with_a_gap": 100.0}, "partly_crystallised": false, "strongest_bragg_peak_of_the_cations": 0.301, "closest_pair_across_without_hydrogen": {"atoms": "S–O", "angstrom": 3.14}, "hydrogens_on_no_anion": 0, "oxygens_with_two_or_more_hydrogens": 0, "quench_ps": 13.8, "structure_from_learned_potential": {"lattice_angstrom": [[11.0, 0.0, 0.0], [-5.5, 9.526, 0.0], [0.0, 0.0, 25.791]], "sites_fractional": [["Mo", 0.1626, 0.6735, 0.0466], ["S", 0.8298, 0.3411, 0.986], ["S", 0.8306, 0.3411, 0.1066], ["Mo", 0.3301, 0.0077, 0.0465], ["S", 0.9964, 0.674, 0.9863], ["S", 0.9964, 0.674, 0.1069], ["Mo", 0.1616, 0.1731, 0.0453], ["S", 0.8303, 0.8419, 0.9864], ["S", 0.8298, 0.8414, 0.107], ["Mo", 0.3294, 0.5092, 0.0455], ["S", 0.9951, 0.1733, 0.9852], ["S", 0.997, 0.1749, 0.1063], ["Mo", 0.4964, 0.841, 0.0467], ["S", 0.1624, 0.5081, 0.9857], ["S", 0.163, 0.5071, 0.1063], ["Mo", 0.4984, 0.3413, 0.0455], ["S", 0.1633, 0.0064, 0.9858], ["S", 0.1631, 0.0085, 0.1066], ["Mo", 0.6636, 0.6745, 0.0465], ["S", 0.33, 0.3413, 0.9854], ["S", 0.3301, 0.3418, 0.1039], ["Mo", 0.83, 0.0078, 0.0465], ["S", 0.4976, 0.6752, 0.986], ["S", 0.4958, 0.6739, 0.1065], ["Mo", 0.6637, 0.1747, 0.0464], ["S", 0.3282, 0.8404, 0.987], ["S", 0.3294, 0.841, 0.107], ["Mo", 0.8303, 0.5074, 0.0465], ["S", 0.4968, 0.1734, 0.9857], ["S", 0.4972, 0.1753, 0.1064], ["Mo", 0.9962, 0.8405, 0.0465], ["S", 0.6651, 0.509, 0.9859], ["S", 0.6633, 0.5073, 0.1066], ["Mo", 0.9964, 0.3406, 0.0459], ["S", 0.6639, 0.0083, 0.9867], ["S", 0.6634, 0.0083, 0.1067], ["O", 0.415, 0.7416, 0.7673], ["Nb", 0.7076, 0.5031, 0.5132], ["Ta", 0.4225, 0.1884, 0.447], ["O", 0.8752, 0.8167, 0.3572], ["Ta", 0.174, 0.2729, 0.4828], ["Ta", 0.9441, 0.5064, 0.7481], ["O", 0.4811, 0.032, 0.5798], ["Ta", 0.0398, 0.9585, 0.7162], ["O", 0.0573, 0.0755, 0.4857], ["O", 0.1639, 0.2889, 0.5561], ["Ta", 0.4049, 0.4951, 0.4119], ["N", 0.0353, 0.6318, 0.3619], ["N", 0.4629, 0.8539, 0.8788], ["O", 0.6872, 0.2482, 0.6441], ["O", 0.6514, 0.9792, 0.3979], ["Nb", 0.3798, 0.3534, 0.2827], ["O", 0.8295, 0.8279, 0.5501], ["Ta", 0.362, 0.263, 0.6628], ["O", 0.8856, 0.514, 0.6789], ["Ta", 0.5018, 0.8636, 0.3367], ["Ta", 0.9674, 0.8811, 0.4899], ["O", 0.8479, 0.5967, 0.5823], ["Ta", 0.2179, 0.6662, 0.3886], ["Ta", 0.2838, 0.6224, 0.7048], ["O", 0.5854, 0.3629, 0.4655], ["Nb", 0.2956, 0.006, 0.5548], ["N", 0.5561, 0.4221, 0.637], ["N", 0.4876, 0.8084, 0.5048], ["O", 0.0547, 0.2918, 0.437], ["O", 0.3176, 0.1114, 0.6189], ["Ta", 0.5092, 0.5725, 0.6172], ["O", 0.1851, 0.1651, 0.6996], ["O", 0.5721, 0.1547, 0.416], ["O", 0.6585, 0.4731, 0.8509], ["O", 0.465, 0.2885, 0.7264], ["O", 0.7408, 0.4781, 0.7613], ["O", 0.1959, 0.9811, 0.76], ["O", 0.013, 0.2518, 0.6618], ["Ta", 0.945, 0.7923, 0.6096], ["N", 0.769, 0.5521, 0.3472], ["Ta", 0.5465, 0.3987, 0.7881], ["N", 0.0753, 0.0323, 0.8571], ["O", 0.3117, 0.9662, 0.863], ["O", 0.3833, 0.7954, 0.6593], ["O", 0.3847, 0.0056, 0.4818], ["Ta", 0.462, 0.8469, 0.593], ["N", 0.8976, 0.8003, 0.7697], ["O", 0.6745, 0.0082, 0.6161], ["O", 0.787, 0.697, 0.2517], ["O", 0.2958, 0.2802, 0.2191], ["N", 0.9383, 0.3375, 0.7568], ["O", 0.3124, 0.3928, 0.6343], ["O", 0.6861, 0.8652, 0.8159], ["Nb", 0.7138, 0.1722, 0.5713], ["O", 0.5557, 0.6446, 0.4449], ["Ta", 0.7329, 0.4282, 0.6312], ["N", 0.5859, 0.5635, 0.5401], ["N", 0.688, 0.0988, 0.5047], ["O", 0.328, 0.7077, 0.3064], ["O", 0.7283, 0.6999, 0.6444], ["O", 0.9654, 0.5915, 0.8201], ["O", 0.2788, 0.7997, 0.5585], ["O", 0.0096, 0.3941, 0.3162], ["O", 0.1602, 0.5278, 0.6513], ["Ta", 0.8239, 0.6342, 0.8225], ["O", 0.9314, 0.1052, 0.3612], ["Ta", 0.64, 0.7552, 0.5098], ["Ta", 0.7957, 0.9289, 0.3839], ["O", 0.495, 0.4848, 0.3515], ["Ta", 0.5419, 0.9775, 0.4589], ["N", 0.3875, 0.8415, 0.3973], ["Ta", 0.5423, 0.173, 0.3389], ["Ta", 0.2447, 0.0594, 0.8278], ["O", 0.8885, 0.5337, 0.248], ["O", 0.317, 0.1619, 0.5161], ["Ta", 0.0527, 0.2649, 0.7317], ["O", 0.8394, 0.7664, 0.87], ["O", 0.2922, 0.4937, 0.4845], ["Ta", 0.0992, 0.3741, 0.6023], ["O", 0.5441, 0.5655, 0.7806], ["Ta", 0.9133, 0.6893, 0.3956], ["O", 0.3549, 0.6056, 0.5817], ["O", 0.6895, 0.8944, 0.7109], ["N", 0.9695, 0.0709, 0.7597], ["N", 0.2136, 0.2892, 0.3231], ["O", 0.7066, 0.3498, 0.5561], ["Ta", 0.676, 0.6496, 0.3066], ["Nb", 0.9036, 0.9364, 0.8203], ["O", 0.1403, 0.6375, 0.7399], ["N", 0.5007, 0.5507, 0.26], ["Nb", 0.0801, 0.306, 0.3588], ["O", 0.7387, 0.2923, 0.3308], ["Ta", 0.257, 0.628, 0.5198], ["O", 0.3687, 0.1426, 0.377], ["N", 0.9439, 0.9609, 0.6459], ["N", 0.3256, 0.3044, 0.4365], ["O", 0.1725, 0.6561, 0.4596], ["O", 0.3926, 0.2546, 0.8262], ["O", 0.0881, 0.5005, 0.5516], ["O", 0.2299, 0.4366, 0.738], ["N", 0.5208, 0.0193, 0.3015], ["O", 0.0484, 0.8125, 0.6705], ["Ta", 0.747, 0.8886, 0.6435], ["O", 0.9068, 0.2605, 0.5786], ["Ta", 0.8839, 0.4775, 0.316], ["N", 0.7953, 0.8788, 0.4569], ["N", 0.0888, 0.885, 0.5546], ["N", 0.5977, 0.7747, 0.5894], ["O", 0.4757, 0.6294, 0.687], ["N", 0.8417, 0.6426, 0.4684], ["O", 0.4947, 0.2715, 0.2893], ["N", 0.2514, 0.5131, 0.383], ["O", 0.0617, 0.8643, 0.4311], ["Nb", 0.5822, 0.752, 0.76], ["N", 0.6469, 0.8074, 0.3306], ["H", 0.516, 0.5711, 0.2214], ["H", 0.3267, 0.6272, 0.2908], ["H", 0.301, 0.2901, 0.1817], ["H", 0.8534, 0.6028, 0.2416], ["H", 0.3967, 0.749, 0.8829], ["H", 0.5127, 0.8921, 0.9134], ["H", 0.5375, 0.8703, 0.8516], ["H", 0.4001, 0.9033, 0.8697]]}, "structure_after_r2scan": {"lattice_angstrom": [[11.0, 0.0, 0.0], [-5.5, 9.526, 0.0], [0.0, 0.0, 25.791]], "sites_fractional": [["Mo", 0.1443, 0.6997, 0.0425], ["S", 0.8114, 0.3669, 0.9812], ["S", 0.8117, 0.3666, 0.1024], ["Mo", 0.3118, 0.0339, 0.0423], ["S", 0.9786, 0.7001, 0.9815], ["S", 0.9777, 0.7, 0.1028], ["Mo", 0.1441, 0.1989, 0.0414], ["S", 0.8119, 0.8672, 0.9816], ["S", 0.812, 0.8668, 0.1028], ["Mo", 0.3107, 0.5335, 0.0418], ["S", 0.9774, 0.1993, 0.9811], ["S", 0.9785, 0.2, 0.1023], ["Mo", 0.4781, 0.8667, 0.0425], ["S", 0.1444, 0.5339, 0.9813], ["S", 0.1443, 0.5326, 0.1026], ["Mo", 0.479, 0.367, 0.0416], ["S", 0.1455, 0.0326, 0.9814], ["S", 0.1447, 0.0336, 0.1026], ["Mo", 0.6457, 0.7001, 0.0422], ["S", 0.3114, 0.3666, 0.981], ["S", 0.311, 0.3665, 0.1012], ["Mo", 0.8115, 0.0332, 0.0421], ["S", 0.4788, 0.6997, 0.9821], ["S", 0.478, 0.6994, 0.1027], ["Mo", 0.6447, 0.2004, 0.0419], ["S", 0.3106, 0.8663, 0.9824], ["S", 0.3114, 0.8669, 0.103], ["Mo", 0.8116, 0.5335, 0.042], ["S", 0.4781, 0.1999, 0.9811], ["S", 0.4788, 0.201, 0.1026], ["Mo", 0.9785, 0.8668, 0.042], ["S", 0.6457, 0.5341, 0.9813], ["S", 0.645, 0.533, 0.1027], ["Mo", 0.9781, 0.3665, 0.0418], ["S", 0.6446, 0.0332, 0.9816], ["S", 0.645, 0.0339, 0.1027], ["O", 0.4223, 0.7318, 0.769], ["Nb", 0.7145, 0.4943, 0.5165], ["Ta", 0.4284, 0.1804, 0.4494], ["O", 0.8754, 0.8065, 0.3584], ["Ta", 0.1777, 0.2692, 0.4837], ["Ta", 0.954, 0.4989, 0.7489], ["O", 0.4887, 0.0251, 0.5816], ["Ta", 0.0476, 0.9507, 0.7184], ["O", 0.0714, 0.0706, 0.4865], ["O", 0.1716, 0.2796, 0.5577], ["Ta", 0.413, 0.4871, 0.4134], ["N", 0.0342, 0.621, 0.3656], ["N", 0.4458, 0.8386, 0.8707], ["O", 0.6921, 0.2382, 0.6466], ["O", 0.6537, 0.9696, 0.3983], ["Nb", 0.3888, 0.348, 0.2828], ["O", 0.8376, 0.8244, 0.5524], ["Ta", 0.3708, 0.2544, 0.6653], ["O", 0.9007, 0.5025, 0.6787], ["Ta", 0.5044, 0.8539, 0.3383], ["Ta", 0.9749, 0.8768, 0.492], ["O", 0.8522, 0.5873, 0.5843], ["Ta", 0.2205, 0.6551, 0.3892], ["Ta", 0.2922, 0.6107, 0.7066], ["O", 0.5906, 0.3544, 0.4687], ["Nb", 0.304, 0.9989, 0.5572], ["N", 0.5642, 0.4153, 0.6409], ["N", 0.493, 0.7968, 0.5051], ["O", 0.0562, 0.2864, 0.4394], ["O", 0.3219, 0.1004, 0.6223], ["Ta", 0.5171, 0.5638, 0.6183], ["O", 0.1936, 0.1614, 0.7027], ["O", 0.577, 0.1458, 0.4185], ["O", 0.6675, 0.452, 0.8498], ["O", 0.4744, 0.2747, 0.7286], ["O", 0.7508, 0.4757, 0.7594], ["O", 0.2048, 0.9775, 0.7624], ["O", 0.0203, 0.2434, 0.6636], ["Ta", 0.9536, 0.7841, 0.6118], ["N", 0.7707, 0.5421, 0.3493], ["Ta", 0.5514, 0.3916, 0.7892], ["N", 0.0735, 0.0301, 0.8582], ["O", 0.3208, 0.9826, 0.8665], ["O", 0.3904, 0.7881, 0.6619], ["O", 0.389, 0.995, 0.4829], ["Ta", 0.4681, 0.8387, 0.5962], ["N", 0.9029, 0.7933, 0.7691], ["O", 0.6818, 0.0005, 0.6175], ["O", 0.7918, 0.6896, 0.2539], ["O", 0.3148, 0.282, 0.2171], ["N", 0.9494, 0.3308, 0.7592], ["O", 0.3223, 0.3858, 0.6359], ["O", 0.6925, 0.8649, 0.8162], ["Nb", 0.7218, 0.1638, 0.5729], ["O", 0.5669, 0.6364, 0.4463], ["Ta", 0.7406, 0.4185, 0.6339], ["N", 0.5936, 0.5578, 0.5434], ["N", 0.6927, 0.0874, 0.5067], ["O", 0.3242, 0.6989, 0.3092], ["O", 0.7384, 0.6954, 0.6452], ["O", 0.9726, 0.5875, 0.8206], ["O", 0.2866, 0.7919, 0.5602], ["O", 0.0173, 0.39, 0.3199], ["O", 0.1676, 0.5189, 0.6531], ["Ta", 0.8279, 0.6242, 0.8211], ["O", 0.9398, 0.0981, 0.3632], ["Ta", 0.6465, 0.7465, 0.5112], ["Ta", 0.8014, 0.923, 0.3857], ["O", 0.4991, 0.4744, 0.3519], ["Ta", 0.5457, 0.9671, 0.4602], ["N", 0.3903, 0.8293, 0.3994], ["Ta", 0.5448, 0.1642, 0.3407], ["Ta", 0.2476, 0.0649, 0.8287], ["O", 0.8904, 0.5214, 0.2505], ["O", 0.3297, 0.1556, 0.5195], ["Ta", 0.0628, 0.2569, 0.7331], ["O", 0.8388, 0.7547, 0.8688], ["O", 0.3029, 0.4884, 0.4862], ["Ta", 0.1073, 0.3656, 0.6038], ["O", 0.5675, 0.5681, 0.7834], ["Ta", 0.9132, 0.6802, 0.3981], ["O", 0.3637, 0.6004, 0.5839], ["O", 0.6984, 0.888, 0.7107], ["N", 0.9743, 0.0606, 0.7597], ["N", 0.22, 0.2864, 0.3217], ["O", 0.7147, 0.3405, 0.5592], ["Ta", 0.6811, 0.6431, 0.3087], ["Nb", 0.905, 0.9283, 0.8216], ["O", 0.1508, 0.6287, 0.7422], ["N", 0.5066, 0.5474, 0.2617], ["Nb", 0.0876, 0.2991, 0.3602], ["O", 0.7431, 0.2816, 0.3348], ["Ta", 0.2653, 0.6224, 0.5207], ["O", 0.3734, 0.1338, 0.379], ["N", 0.9562, 0.9545, 0.6471], ["N", 0.3302, 0.296, 0.4386], ["O", 0.1767, 0.6436, 0.4607], ["O", 0.3859, 0.263, 0.8261], ["O", 0.0982, 0.4931, 0.5533], ["O", 0.2418, 0.4282, 0.7403], ["N", 0.521, 0.0095, 0.3035], ["O", 0.0541, 0.8015, 0.6728], ["Ta", 0.7591, 0.8847, 0.6433], ["O", 0.9153, 0.2526, 0.5799], ["Ta", 0.8851, 0.4667, 0.3188], ["N", 0.8038, 0.876, 0.4589], ["N", 0.096, 0.8777, 0.5561], ["N", 0.6049, 0.7689, 0.5911], ["O", 0.4856, 0.6231, 0.6896], ["N", 0.8444, 0.6343, 0.4718], ["O", 0.502, 0.2647, 0.2904], ["N", 0.2587, 0.5042, 0.3858], ["O", 0.0626, 0.8545, 0.4326], ["Nb", 0.5921, 0.7484, 0.7602], ["N", 0.6503, 0.8, 0.3325], ["H", 0.5232, 0.5676, 0.223], ["H", 0.3222, 0.6183, 0.2933], ["H", 0.2889, 0.2972, 0.1832], ["H", 0.859, 0.5923, 0.2434], ["H", 0.3791, 0.7423, 0.8556], ["H", 0.4662, 0.8271, 0.9083], ["H", 0.5379, 0.879, 0.8503], ["H", 0.3963, 0.9032, 0.8685]]}, "definitions": "The barrier for holes is the channel's valence edge less the insulator's, and that for electrons is the insulator's conduction edge less the channel's. By our own rule, the glass's valence edge passes over one filled level for every 20 anions, which in oxides usually puts it 0.2 to 0.7 eV under the highest, and with nitrogen can put it further. Its conduction edge passes over up to as many empty levels that are spread over fewer than ten atoms.", "run_times": ["r²SCAN and HSE06 on the channel in our DFT code, 2 runs (3 to 12 atoms): 8 to 30 s each on 16 vCPUs (AMD EPYC, Intel Xeon).", "melt, quench and vibrations of the glass with PET-MAD, 6 runs (95 atoms): 1,629 to 1,989 s each on 4 vCPUs (AMD EPYC).", "r²SCAN relaxation of the glass in our DFT code, 6 runs (95 atoms): 158 to 408 s each on 16 vCPUs (AMD EPYC, Intel Xeon).", "levels of the glass in our DFT code, once with HSE06 and twice with dielectric-dependent PBE0, 6 runs (95 atoms): 181 to 330 s each on 16 vCPUs (AMD EPYC, Intel Xeon).", "melt and quench of the film with PET-MAD, 16 runs (123 atoms): 749 to 2,502 s each on 4 vCPUs (AMD EPYC, Intel Xeon).", "relaxation of the sheet on the film with PET-MAD and D3, 16 runs (159 atoms): 162 to 1,075 s each on 4 vCPUs (AMD EPYC, Intel Xeon).", "r²SCAN+rVV10 relaxation of the stack in our DFT code, 16 runs (159 atoms): 79 to 148 s each on 16 vCPUs (AMD EPYC, Intel Xeon)."]}